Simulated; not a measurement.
{"formula": "K3CeF7", "space_group": "Cm", "property": "electric field gradients and quadrupole couplings", "method": {"name": "r²SCAN", "program": "dft", "known_error": "In our tests on 74 crystals, 83 quadrupole couplings of various elements lay typically 10% from the measured ones, and within 25% four times in five, though small ones can be far off."}, "notes": ["The gradients are for atoms at rest. Vzz is the tensor's principal value of largest size. A coupling is the size of eQVzz/h, for the isotope's tabulated quadrupole moment Q (Stone, IAEA, INDC(NDS)-0833, 2021). A site's number counts its element's sites in the structure's order.", "Spin–orbit coupling is left out, which can move the gradients at and beside Ce. In our tests it moved some heavy elements' by next to nothing, and Bi's in Bi₂Se₃ by over half.", "The remaining notes are on the crystal's structure and ground state.", "The gap of a halide in r²SCAN is typically 25 to 35% too narrow, by our tests."], "caution": "Some of these results are doubtful; see the notes after them.", "structure": {"cell": {"a": 8.677, "b": 8.267, "c": 7.091, "beta": 124.81}, "sites": [["K", "2a", 0, 0, 0], ["K", "4b", 0.0046, 0.2666, 0.522], ["Ce", "2a", 0.4556, 0, 0.9858], ["F", "2a", 0.1398, 0, 0.7567], ["F", "2a", 0.363, 0, 0.2222], ["F", "2a", 0.644, 0, 0.8668], ["F", "4b", 0.1343, 0.3105, 0.2391], ["F", "4b", 0.3699, 0.2223, 0.7725]], "relaxed_in": "r²SCAN", "starting_structure": "a calculated one from the Alexandria database"}, "values": {"sites": {"K1": {"Vzz_1e21_V_per_m2": 2.54, "asymmetry": 0.49, "Vzz_axis": "at 80° to its shortest bond (to F)", "isotope": "39K", "quadrupole_coupling_size_MHz": 3.7, "highest_NQR_line_MHz": 1.92}, "K2": {"Vzz_1e21_V_per_m2": 2.78, "asymmetry": 0.49, "Vzz_axis": "towards a neighbouring F", "isotope": "39K", "quadrupole_coupling_size_MHz": 4.05, "highest_NQR_line_MHz": 2.1}, "Ce": {"Vzz_1e21_V_per_m2": 2.72, "asymmetry": 0.55}, "F1": {"Vzz_1e21_V_per_m2": 3.3, "asymmetry": 0.23}, "F2": {"Vzz_1e21_V_per_m2": 3.32, "asymmetry": 0.31}, "F3": {"Vzz_1e21_V_per_m2": 2.59, "asymmetry": 0.83}, "F4": {"Vzz_1e21_V_per_m2": 2.61, "asymmetry": 0.77}, "F5": {"Vzz_1e21_V_per_m2": 3.21, "asymmetry": 0.57}}}, "ground_state": {"method": "r²SCAN", "program": "dft", "energy_above_hull_meV_per_atom": 5, "magnetic_order": "none"}, "notes_on_the_results": {"notes": ["Where the asymmetry is near 1, Vzz's sign and axis say little."]}, "run_times": {"this_property": ["r²SCAN single point with electric field gradients (11 atoms, 200 k-points): 65 s on 4 vCPUs (Intel Xeon)."]}}